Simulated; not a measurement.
{"formula": "Gd2Co2Hg", "space_group": "Cmmm", "property": "relaxed structure and formation energy", "method": {"name": "r²SCAN", "program": "our DFT code", "known_error": "On magnetic metals in our tests, it missed measured formation enthalpies by 0.08 eV per atom and volumes by 2% on average. Its competing phases and elements may have used any of our builds. Put on one zero, their energies agreed within 0.13 meV per atom in nine of ten, but about one magnetic run in fifty ended in another state."}, "notes": ["A learned potential took the relaxation's first steps, and DFT finished it. No distortion of lower symmetry was looked for, except any that an order of spins or orbitals brings, so the crystal may be unstable against one.", "The values with spin–orbit coupling rest on a further run, with no atom moved and the spins started along c. All the others leave it out. In our tests on six compounds, our DFT code and VASP differed by 0.01 eV per atom on average in the coupling's effect on the formation energy.", "The hull is built from a list of measured and predicted phases of these elements, in the same method. Most of those were relaxed by a learned potential and then loosely by DFT, which in a few left the potential's cell as it was.", "In our tests the cohesive energies of 22 transition metals missed by 0.4 eV per atom on average, and a compound carries its elements' errors in proportion.", "The states at the Fermi level are averaged over about 0.1 eV.", "Our list of phases has no other structure of this formula, so none was compared.", "r²SCAN puts the magnetic metals Cr, Fe and Co too low in energy beside many of their compounds, so one that has been made can seem unstable, most of all where that element is among its competing phases. In our tests, the formation energies of CoSb, Co₂P, Zr₂Co, HfCo₂, FeGe, FeSi and Cr₃Si lay about 0.1 to 0.2 eV per atom above measured ones, but those of Pt's alloys with Cr or Fe (CrPt₃, FePt, FePt₃ and Fe₃Pt) lay about as far below.", "r²SCAN can give a metal moments that are too large, or that the real one lacks, and can choose the wrong order."], "values": {"formation_energy_eV_per_atom": -0.26, "energy_above_hull_meV_per_atom": 14, "cohesive_energy_eV_per_atom": 3.85, "band_gap_eV": 0.0, "states_at_fermi_level_per_eV_per_atom": 0.69, "unenhanced_sommerfeld_coefficient_mJ_per_K2_per_mol_of_atoms": 1.62, "density_g_per_cm3": 10.03, "volume_Å3_per_atom": 20.97, "magnetic_order": "ferrimagnetic", "kind_of_order_is_decided_in_this_method": true, "net_moment_μB_per_formula_unit": 12.72, "formation_energy_with_spin_orbit_eV_per_atom": -0.289, "band_gap_with_spin_orbit_eV": 0.0, "states_at_fermi_level_with_spin_orbit_per_eV_per_atom": 0.67, "dimensions_of_bonding": 3, "is_polar": false, "nearest_neighbours_Å": {"Co–Co": 2.22, "Co–Hg": 2.89, "Gd–Co": 2.93}, "neighbours": {"Gd": "6 Co (2 at 2.93 and 4 at 2.94 Å), 4 Hg at 3.32 Å and 3 Gd (1 at 3.71 and 2 at 3.72 Å)", "Co": "2 Co at 2.22 Å (119° apart), 1 Hg at 2.89 Å and 6 Gd (2 at 2.93 and 4 at 2.94 Å)", "Hg": "2 Co at 2.89 Å (180° apart) and 8 Gd at 3.32 Å"}, "shortest_distances_of_other_pairs_Å": {"Hg–Hg": 3.84}, "lowest_mixture_of_other_formulas": [{"formula": "GdHg", "space_group": "Pm-3m", "share_of_atoms": 0.4, "formation_energy_eV_per_atom": -0.548, "structure_is_from": "the Materials Project"}, {"formula": "Gd2Co3", "space_group": "Cmce", "share_of_atoms": 0.333, "formation_energy_eV_per_atom": -0.099, "structure_is_by_analogy": true}, {"formula": "GdCo3", "space_group": "R-3m", "share_of_atoms": 0.267, "formation_energy_eV_per_atom": -0.082, "structure_is_by_analogy": true}], "energy_above_that_mixture_meV_per_atom": 14}, "structure": {"cell": {"a": 3.836, "b": 13.793, "c": 3.963}, "sites": [["Gd", "4i", 0, 0.1346, 0], ["Co", "4j", 0, 0.2907, 0.5], ["Hg", "2c", 0.5, 0, 0.5]], "relaxed_in": "r²SCAN", "before_relaxation": {"source": "a calculated one, made by putting other elements into a structure from the Materials Project or the Crystallography Open Database and relaxing it with the learned potential PET-OMat", "space_group": "Cmmm", "cell": {"a": 3.842, "b": 13.799, "c": 3.918}, "sites": [["Gd", "4i", 0, 0.1366, 0], ["Co", "4j", 0, 0.2929, 0.5], ["Hg", "2c", 0.5, 0, 0.5]]}}, "notes_on_the_results": {"notes": ["The formation energy is relative to ferromagnetic hcp Gd, ferromagnetic fcc Co (lower in r²SCAN than its usual form) and solid Hg."]}, "run_times": {"relaxation_and_ground_state": ["The learned potential PET-OMat, first guess at the structure, which DFT may not use (5 atoms): 8 s on 4 vCPUs (AMD EPYC).", "Our DFT code, r²SCAN single point, 27 runs (spin-polarised): from 13 s (10 atoms, 168 k-points, light settings) to 91 s (10 atoms, 162 k-points, light settings) on 4 vCPUs, summing to 16 min.", "Our DFT code, r²SCAN single point, 2 runs (10 atoms, 168 k-points, spin-polarised, light settings): 4 to 5 s each on 16 vCPUs (AMD EPYC 9R45).", "Our DFT code, r²SCAN relaxation, 3 runs (spin-polarised): from 39 s (5 atoms, 400 k-points, 5 steps) to 68 s (10 atoms, 196 k-points, 7 steps) on 4 vCPUs (Intel Xeon 6975P-C), summing to 2.6 min.", "Our DFT code, r²SCAN relaxation (5 atoms, 972 k-points, spin-polarised, 5 steps): 56 s on 16 vCPUs (Intel Xeon).", "Our DFT code, r²SCAN single point (5 atoms, 336 k-points, spin-polarised, light settings): 2.6 min on 4 vCPUs (AMD EPYC 9R45).", "Our DFT code, r²SCAN single point with band energies (5 atoms, 972 k-points, bands at 351 k-points, spin-polarised): 67 s on 4 vCPUs (Intel Xeon 6975P-C).", "Our DFT code, r²SCAN single point with density of states (5 atoms, 288 k-points, 2,304-point k-mesh for the density of states, spin-polarised): 34 s on 4 vCPUs (Intel Xeon 6975P-C).", "Our DFT code, r²SCAN+SOC single point with density of states (5 atoms, 288 k-points, 2,304-point k-mesh for the density of states): 2.6 min on 4 vCPUs (Intel Xeon 6975P-C).", "Together these used 2.0 vCPU-hours."]}}